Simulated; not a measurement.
{"formula": "V3Ir", "space_group": "Pm-3n", "property": "surface energy and work function", "of": {"face": "(1 0 0)", "terminations": ["V, with V2Ir at 1.19 Å beneath it as cut", "V2Ir, with V at 1.19 Å beneath it as cut"]}, "method": {"name": "r²SCAN on a slab", "program": "dft", "known_error": "In our r²SCAN tests, work functions were 0.2 eV too low on average and up to 0.7 (37 faces of 16 crystals), and five elements' mean surface energies within 21% of measurement; compounds' are untested."}, "notes": ["The surface stress is rough: in our test on one face of a metal, it went from 0.8 to 1.9 N/m with the mesh and the thickness.", "The cut breaks 39.8 V–V (2.38 to 2.91 Å) and 26.5 V–Ir (2.66 Å) bonds per nm², for the two new faces together.", "The slab's two sides differ, so its energy and stress are their means, and any pair of numbers is in the order of the terminations.", "The slab is bare and stoichiometric. A learned potential (PET-OMat) chose its cut and starting positions, from which r²SCAN relaxed it, with its middle held. A reconstruction may have been missed, and no other thickness was tried.", "The values leave out spin–orbit coupling."], "caution": "The crystal's structure or ground state is in some doubt; see the notes after the results.", "values": {"mean_surface_energy_J_per_m2": 3.17, "work_function_eV": [4.06, 4.73], "mean_tensile_surface_stress_averaged_over_directions_N_per_m": 2.9, "outer_atoms_move_out_from_slab_middle_A": [{"V": -0.14}, {"V": -0.09, "Ir": -0.16}]}, "structure": {"cell": {"a": 4.756}, "sites": [["V", "6c", 0.25, 0, 0.5], ["Ir", "2a", 0, 0, 0]], "relaxed_in": "r²SCAN", "starting_structure": "a measured one from the Crystallography Open Database", "slab": {"atoms": 24, "thickness_A": 14.3, "surface_cell": {"a": 4.76, "b": 4.76, "gamma": 90.0}}}, "ground_state": {"method": "r²SCAN", "program": "dft", "energy_above_hull_meV_per_atom": 0, "magnetic_order": "none"}, "notes_on_the_results": {"notes": ["Another cut of this face gives 3.21 J/m², as the mean of its two sides.", "Another cut of this face gives 3.26 J/m².", "The remaining notes are on the crystal's structure and ground state.", "Learned potentials relaxed some other structures of this formula and put them higher, and DFT didn't calculate them, so one may still be lower."]}, "run_times": {"this_property": ["The learned potential PET-OMat, first guess at the structure, which DFT may not use (8 atoms): 10 s on 4 vCPUs (AMD EPYC).", "The learned potential PET-OMat, screening and relaxations of candidate slabs, 3 runs (at most 112 atoms): from 38 s (1 face) to 92 s (8 faces) on 16 vCPUs, summing to 3.2 min.", "r²SCAN relaxation in a fixed cell, 7 runs (cell with vacuum): from 3.2 min (32 atoms, 36 k-points, 6 steps) to 15 min (48 atoms, 36 k-points, 7 steps) on 16 vCPUs, summing to 70 min.", "r²SCAN single point, 11 runs: from 34 s (16 atoms, 1,134 k-points) to 11 min (64 atoms, 45 k-points, cell with vacuum) on 16 vCPUs, summing to 31 min.", "r²SCAN single point, 3 runs (8 atoms): from 39 s (2,016 k-points) to 1.7 min (2,160 k-points) on 4 vCPUs, summing to 3.8 min.", "Together these used 28 vCPU-hours.", "These runs were for 7 cuts of its faces together."]}}